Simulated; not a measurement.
{"formula": "Sr2Sb2O2Se3", "space_group": "C2/m", "property": "point defect", "of": {"defect": "Sn on Sb's site"}, "method": {"name": "HSE06 supercell at one k-point, with the atoms held where r²SCAN left them after a search in PBEsol, and corrected for its size", "program": "VASP 6.6.1, with our DFT code for the band gap and the permittivities, and pydefect 0.10.1 for the correction"}, "notes": ["Only the nearest neighbours are listed, so longer bonds may be left out.", "The remaining notes are on the crystal's structure and ground state.", "A measured crystal that otherwise matches it is reported with a distortion to a lower symmetry, which the calculated one lacks."], "caution": "Some of these results are doubtful; see the notes after them.", "structure": {"cell": {"a": 13.393, "b": 4.036, "c": 9.559, "beta": 123.41}, "sites": [["Sr", "4i", 0.1022, 0, 0.3938], ["Sb", "4i", 0.3082, 0, 0.8553], ["O", "4i", 0.3137, 0, 0.6547], ["Se", "2a", 0, 0, 0], ["Se", "4i", 0.3686, 0, 0.2966]], "relaxed_in": "r²SCAN", "starting_structure": "a measured one from the Crystallography Open Database"}, "values": {"host_band_gap_eV": 1.16}, "ground_state": {"method": "r²SCAN", "program": "our DFT code", "energy_above_hull_meV_per_atom": 0, "magnetic_order": "none"}, "notes_on_the_results": {"notes": ["By its imaginary polar vibration the perfect crystal would distort at 0 K, and these numbers are for the undistorted form.", "Charges from +1 to −1 were calculated, in a supercell of 54 atoms whose images lie 10.1 Å apart. There, at one mean-value k-point, away from Γ, VASP relaxed nine defect structures with PBEsol, and then, with r²SCAN, the best at each charge that the defect held. A relaxation stops, often at its first step in the second functional, once it is predicted to gain under 4 meV more in the first or 8 meV in the second, and that gain is counted. One that runs out of steps may have up to 50 meV left. The size correction (after Kumagai and Oba) uses a static permittivity taken as 9 to over 200 by axis. In our DFT code's perturbation theory with r²SCAN a polar vibration is imaginary, at 20i cm⁻¹, so the crystal has no static permittivity of its own, and that vibration is taken as real and very soft.", "VASP then ran HSE06 on three of the defect's structures and on the perfect cell, with the atoms held. Those are the states that were stable in r²SCAN or might become so, and the hybrid hasn't tested any other charge. The valence-band top is the perfect cell's highest level, moved by r²SCAN's step from its k-point to the true top, and the gap of 1.2 eV is HSE06's by our DFT code. These values leave out spin–orbit coupling, which narrows the ground state's gap by 0.06 eV.", "A carrier is widely spread in the hybrid. In so small a cell its exchange with itself and the size correction then make its level too deep, so that isn't settled.", "A charge of +1 isn't counted, since its last carriers are probably the band's own, which only so small a cell holds near the defect.", "As the Fermi level rises through the gap, the defect's charge seems to go from +1 to −1. (+1/−1) isn't settled, and came out 0.04 eV above the valence-band top and 1.12 eV below the conduction-band bottom. It takes more than one electron at once, but there the charge 0 lies 0.04 eV higher by a hydrogen-like estimate, so near that a negative U isn't shown.", "Counting from the valence-band top, the study from r²SCAN's energies, in the same gap, has (0/−1) shallow, under 0.01 eV from the valence-band top by a hydrogen-like model.", "At a charge of −1, it has 1 O at 2.05 Å and 2 Se at 2.96 Å, where Sb had 1 O at 1.96 Å and 2 Se at 2.83 Å. At a charge of +1, it has 1 O at 2.00 Å and 4 Se at 2.74 to 2.85 Å, where Sb had 1 O at 1.96 Å and 4 Se at 2.83 to 2.94 Å.", "At a charge of +1 a carrier has a wide orbital, which in so small a cell gains up to 0.10 eV too much by exchange with itself, so it may be bound that much less.", "The remaining notes are on the crystal's structure and ground state.", "The crystal's relaxation began in space group P2_1/c with 18 atoms in the primitive cell, and ended within 0.03 Å of the higher symmetry of space group C2/m.", "Without spin–orbit coupling, a narrow gap in r²SCAN of a compound of Sb, Te, Hg or Tl can be too wide as well as too narrow."], "on_the_method": {"known_error": "Twenty donors' levels were 0.13 eV from measured ones on average, but the eight deeper than 0.1 eV were 0.3 off and the worst 1.2."}}, "run_times": {"this_property": ["Our DFT code, r²SCAN single point (9 atoms, 48 k-points): 10 s on 4 vCPUs (Intel Xeon).", "Our DFT code, HSE06 single point with band energies (9 atoms, 81 k-points, bands at 6 k-points): 98 s on 16 vCPUs (AMD EPYC).", "Our DFT code, r²SCAN single point with band energies (9 atoms, 108 k-points, bands at 4 k-points): 15 s on 4 vCPUs (Intel Xeon).", "Our DFT code, r²SCAN DFPT Γ-point phonons, permittivity and Born charges with their ground state (9 atoms, 108 k-points, 375-point k-mesh for the density and further k-points of its own for the field's response): 1.9 min on 16 vCPUs (AMD EPYC).", "Our DFT code, r²SCAN DFPT Γ-point phonons with their ground state (9 atoms, 432 k-points): 68 s on 16 vCPUs (AMD EPYC).", "pydefect, finite-size charge corrections, 10 runs: 2 to 5 s each on 4 vCPUs, summing to 35 s.", "Its runs, timed or not, include those on the perfect crystal, and the semilocal search for the defect's structures."]}}